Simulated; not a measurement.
{"subject": "A step of wet etching: the Si–O bond of Si(OH)₃–OAl(OH)₃⁻, attacked in water by H₃PO₄, with 3 further water molecules", "context": "The cluster is a free molecule that stands for one site of a silicate of Al, with no lattice to hold it. A metal starts with at most four neighbours here, fewer than it has in many solids, and so may react far more easily than its film. Its levels include its uptake of water, which is taken to be fast, so they aren't like for like with a nonmetal's. It can take up only the case's own few waters, which it shares with any second metal, so it may still have too few. The etchant is met in hot phosphoric acid. Clusters and etchants are crossed systematically, so this needn't be a workable etch, and one step's rate isn't a film's etch rate.", "cluster_smiles": "[OH][Al-]([OH])([OH])[O:2][Si:1](O)(O)O", "etchant_smiles": "[OH:3]P(O)(O)=O", "numbered_atoms": "1 is the centre, 2 leaves it, and 3 or an atom like it attacks. Protons on N, O, S and halogens are free to move, so the names are of the starting forms.", "total_charge": -1, "method": {"search": "A learned potential (OrbMol-v2), with a correction for the solvent that we fitted to DFT, searched at random for the complexes, intermediates and saddles, with protons passing directly or by way of the other molecules. It kept only paths on which the named etchant breaks the named bond, though a water may bind the centre too, and which leave the cluster's other bonds whole. So an attack by another of the molecules, on another bond or on a capping group may be faster. It also left out structures with a further bridge to a metal, which can be much lower. Most of that search ran on a quicker network that we taught to copy the potential, which then refined the lowest. A second search tried more of the waters on each metal, and other ways of sharing them and their protons, at the minima and saddles of the likelier paths, and a third did so again at those that then seemed to decide the barrier. DFT converged those that seemed clearly lower, and ωB97M-V chose among them. B3LYP-D4 binds each of a metal's ligands about 10 kJ/mol more weakly than ωB97M-V. That, and its liking for H₃O⁺, were then allowed for in choosing those forms, the paths and the side wells. All structures are closed shells, so no path by way of radicals, or of the solid's own electrons and holes, was searched.", "structures_and_vibrations": "B3LYP-D4 in PySCF, in a C-PCM continuum of water with SMD's radii (but at least 2 Å for metals), then converged the lowest candidates, followed each saddle downhill to both its ends by relaxations in short steps, and gave the vibrations, by differences of its forces. Its basis is def2-SVP on H to F, and def2-TZVP on heavier atoms without the main groups' f functions, with diffuse functions on N, chalcogens and halogens. Every structure, vibration and energy here is from DFT or beyond. ", "energies": "Final energies are single points by PySCF, in the def2-TZVPD basis with density fitting, in SMD's continuum of water at 25 °C, with SMD18's radii for Br and I and at least 2 Å for each metal. Elements past Kr have def2's scalar-relativistic core potentials, and there is no other relativity, no spin–orbit coupling and no counterpoise correction. The second continuum is C-PCM, with 1.2 times the van der Waals radii (1.32 Å for H, and at least 2.4 Å for metals) and no surface tensions. The values in a vacuum are on the same structures. There most ions with two or more negative charges don't bind their last electrons, which only the basis holds in. CCSD(T) is a composite estimate of its basis limit in a vacuum, with ωB97M-V's solvation energy added: Hartree–Fock in quadruple zeta, MP2's correlation extrapolated from triple and quadruple zeta (both by PySCF), and Psi4's DLPNO-CCSD(T) less its local MP2 in triple zeta, with its normal cut-offs, but for a tight one on pairs and looser ones on triples. The bases are jun-cc-pV(n+d)Z for H, B to F and Al to Cl, cc-pwCVnZ for the d block, and aug-cc-pwCVnZ less its highest diffuse shell for the heavier p block, with core potentials from Cu on. The d block's outer cores and the heavier p block's d shells are correlated, and other cores are frozen. On 14 small reactions of ours, the local approximation was 0.014 eV (0.6% of their mean size) from canonical CCSD(T) on average, and at most 0.04 eV (3%), and bound every complex a little too weakly. ωB97M-V was repeated in def2-QZVPPD, as a check of the basis. Psi4 repeated ωB97M-V as a second code, with PCMSolver's IEF-PCM on the same spheres, in the median of five tilings. It began from PySCF's orbitals in a small basis, and took from PySCF SMD's surface tensions and any core potentials' integrals.", "charges_and_bond_orders": "Charges, Wiberg's bond orders (both in intrinsic atomic orbitals) and frontier levels are ωB97M-V's in SMD. Atoms are numbered by their lines in that point's own structure, and angles are in degrees.", "free_energies": "A free energy adds to each method's energy the zero-point and thermal terms of a rigid rotor and harmonic oscillator, with Grimme's free-rotor entropy for soft modes, at 1 mol/L. Each state is the lowest arrangement that was found for it, with no symmetry number or entropy of conformers, so values are for one bond. Changes of conformer and of hydrogen bonds, the moves of protons away from an intermediate's centre or within the reactants' and products' complexes, and a metal's uptake of water are all taken to be fast.", "barriers_and_rates": "The barrier is the largest rise in free energy along the path, from the separate reactants, their complex, or any intermediate that is reached before that rise's top. B3LYP-D4, with estimated thermal terms, judges which minima off the path are so reached. But where such a minimum seemed deep enough to raise the barrier, and its way in lay within about 30 kJ/mol of that top, ωB97M-V at 25 °C settles it for all methods. Every method's barrier is along the path that is lowest by ωB97M-V, which needn't be its own lowest. Rates are Eyring's, with no tunnelling or recrossing. The continuum is that of pure water at 25 °C at every temperature, which is a rough stand-in for a hot or concentrated bath, and its own entropy is counted in the energy. Bringing molecules together costs a gas's entropy here, so a barrier from the separate reactants probably grows too fast with temperature, by roughly 15 kJ/mol in 100 K, and these rates give no reliable activation energy."}, "known_errors": "These calculations missed their check against measurements, in every method. On 31 measured rates of molecules in water, ωB97M-V's barriers are 13 kJ/mol (17%) off on average, which is over a hundredfold in rate. It orders 49 of 53 clearly different pairs of molecules' rates rightly, but its differences are about as far off as the measured ones are large. Against 19 etch rates of Si, Ge and their compounds, each taken as one site's barrier, it's 27 kJ/mol (30%) off, and orders only 16 of 21 clear pairs rightly, so it doesn't predict selectivities. Its 22 activation energies are 30 kJ/mol (51%) too low on average. No molecule tested an oxidation, fluoride's attack on Si, or any bond of Si or Ge but Si–O, and nothing tested HfO₂, ZrO₂, a low-k film or any III–V compound but AlN. For Si–O bonds, ωB97M-V's barriers are 13 kJ/mol (19%) too high on average for four methylsiloxanes with H₃O⁺ and OH⁻, but 30 (30%) too low against six etch rates of silica. In our own tests, three new searches in place of the one, with an earlier and less thorough way of following them up, moved 102 barriers by 4 kJ/mol (6%) on average, 13 of them by over 10, and by at most 26. Converging and vibrating the structures again in a triple-zeta basis on every atom moved 21 smaller cases' barriers by 1.2 kJ/mol (1.4%) on average, and by at most 4. The forces leave out the grid's response. Adding it, on a finer grid, moved 34 structures' free energies by 0.3 kJ/mol on average (0.4% of a typical barrier), and by at most 3.", "separate_reactants": {"about": "The zero of every level is the cluster alone at 1 mol/L, and the etchant together with its waters at 1 mol/L, each in the continuum. Its metal has taken up no more water there, so the other levels include any that it then binds.", "cluster": {"centre": "Si6", "centre's_charge": 1.94, "centre's_neighbours": [{"atoms": "Si6–O5", "group": "O(Al), which leaves", "length_ang": 1.606, "bond_order": 0.81, "charge": -1.09, "hydrogen_bonds_accepted": 0}, {"atoms": "Si6–O7", "group": "OH", "length_ang": 1.648, "bond_order": 0.72, "charge": -0.92, "hydrogen_bonds_accepted": 0, "angle_from_the_leaving_atom": 114}, {"atoms": "Si6–O8", "group": "OH", "length_ang": 1.651, "bond_order": 0.72, "charge": -0.92, "hydrogen_bonds_accepted": 0, "angle_from_the_leaving_atom": 112}, {"atoms": "Si6–O9", "group": "OH", "length_ang": 1.644, "bond_order": 0.74, "charge": -0.95, "hydrogen_bonds_accepted": 0, "angle_from_the_leaving_atom": 110}], "highest_filled_eV": -10.406, "lowest_empty_eV": 0.567}, "etchant_with_its_waters": {"molecules": "H₃PO₄ + 3 H₂O", "highest_filled_eV": -11.023, "imaginary_modes_counted_as_real_per_cm": ["14i"]}}, "mechanism": "associative: the centre takes a new group, and the bond breaks afterwards", "lowest_path_found": [{"point": "the reactants' complex", "molecules": "AlSiH₇O₇ + H₂PO₄⁻ + 3 H₂O", "free_energy_at_25_C_kJ_per_mol": {"ωB97M-V": -18.3, "PBE0-D3(BJ)": -29.2, "r²SCAN-D4": -32.6, "LC-ωPBE-D3(BJ)": -18.5, "ωB97M-V in C-PCM": -28.8}, "energy_without_thermal_terms_by_ωB97M-V_kJ_per_mol": -106.6, "centre": "Si6", "centre's_charge": 1.92, "centre's_neighbours": [{"atoms": "Si6–O5", "group": "O(Al), which leaves", "length_ang": 1.609, "bond_order": 0.79, "charge": -1.07, "hydrogen_bonds_accepted": 0}, {"atoms": "Si6–O7", "group": "OH", "length_ang": 1.657, "bond_order": 0.7, "charge": -0.92, "hydrogen_bonds_accepted": 1, "angle_from_the_leaving_atom": 109}, {"atoms": "Si6–O8", "group": "OH", "length_ang": 1.636, "bond_order": 0.76, "charge": -0.94, "hydrogen_bonds_accepted": 0, "angle_from_the_leaving_atom": 112}, {"atoms": "Si6–O9", "group": "OH", "length_ang": 1.639, "bond_order": 0.75, "charge": -0.94, "hydrogen_bonds_accepted": 0, "angle_from_the_leaving_atom": 112}]}, {"point": "saddle 1", "what": "Between the two ends of its descents, Si6–O10 forms.", "unstable_mode_per_cm": "151i", "that_mode_mostly_changes": ["Si6–O10"], "free_energy_at_25_C_kJ_per_mol": {"ωB97M-V": 42.4, "PBE0-D3(BJ)": 42.9, "r²SCAN-D4": 32.1, "LC-ωPBE-D3(BJ)": 41.8, "ωB97M-V in C-PCM": 47.4}, "energy_without_thermal_terms_by_ωB97M-V_kJ_per_mol": -55.6, "centre": "Si6", "centre's_charge": 1.88, "centre's_neighbours": [{"atoms": "Si6–O5", "group": "O(Al), which leaves", "length_ang": 1.624, "bond_order": 0.75, "charge": -1.06, "hydrogen_bonds_accepted": 1}, {"atoms": "Si6–O7", "group": "OH", "length_ang": 1.655, "bond_order": 0.74, "charge": -0.91, "hydrogen_bonds_accepted": 0, "angle_from_the_leaving_atom": 118}, {"atoms": "Si6–O8", "group": "OH", "length_ang": 1.672, "bond_order": 0.68, "charge": -0.88, "hydrogen_bonds_accepted": 1, "angle_from_the_leaving_atom": 119}, {"atoms": "Si6–O9", "group": "OH", "length_ang": 1.716, "bond_order": 0.59, "charge": -0.89, "hydrogen_bonds_accepted": 1, "angle_from_the_leaving_atom": 97}, {"atoms": "Si6–O10", "group": "O(P)", "length_ang": 2.219, "bond_order": 0.26, "charge": -1.06, "hydrogen_bonds_accepted": 0, "angle_from_the_leaving_atom": 88}]}, {"point": "intermediate 1", "what": "an adduct", "molecules": "AlSiH₉PO₁₁⁻ + 3 H₂O", "free_energy_at_25_C_kJ_per_mol": {"ωB97M-V": 31.3, "PBE0-D3(BJ)": 26.5, "r²SCAN-D4": 20.8, "LC-ωPBE-D3(BJ)": 31.0, "ωB97M-V in C-PCM": 21.8}, "energy_without_thermal_terms_by_ωB97M-V_kJ_per_mol": -57.7, "centre": "Si6", "centre's_charge": 1.87, "centre's_neighbours": [{"atoms": "Si6–O5", "group": "O(Al), which leaves", "length_ang": 1.634, "bond_order": 0.75, "charge": -1.08, "hydrogen_bonds_accepted": 0}, {"atoms": "Si6–O7", "group": "OH", "length_ang": 1.696, "bond_order": 0.65, "charge": -0.87, "hydrogen_bonds_accepted": 1, "angle_from_the_leaving_atom": 122}, {"atoms": "Si6–O8", "group": "OH", "length_ang": 1.745, "bond_order": 0.6, "charge": -0.96, "hydrogen_bonds_accepted": 0, "angle_from_the_leaving_atom": 97}, {"atoms": "Si6–O9", "group": "OH", "length_ang": 1.696, "bond_order": 0.65, "charge": -0.89, "hydrogen_bonds_accepted": 1, "angle_from_the_leaving_atom": 117}, {"atoms": "Si6–O12", "group": "O(P)", "length_ang": 1.9, "bond_order": 0.39, "charge": -0.98, "hydrogen_bonds_accepted": 0, "angle_from_the_leaving_atom": 89}]}, {"point": "saddle 2", "what": "Between the two ends of its descents, H32 moves from O17 to O5.", "unstable_mode_per_cm": "664i", "that_mode_mostly_changes": ["O5–H32", "O17–H32"], "free_energy_at_25_C_kJ_per_mol": {"ωB97M-V": 48.4, "PBE0-D3(BJ)": 40.7, "r²SCAN-D4": 33.2, "LC-ωPBE-D3(BJ)": 43.3, "ωB97M-V in C-PCM": 37.1}, "energy_without_thermal_terms_by_ωB97M-V_kJ_per_mol": -27.0, "centre": "Si6", "centre's_charge": 1.87, "centre's_neighbours": [{"atoms": "Si6–O5", "group": "O(Al), which leaves", "length_ang": 1.692, "bond_order": 0.61, "charge": -0.97, "hydrogen_bonds_accepted": 1}, {"atoms": "Si6–O7", "group": "OH", "length_ang": 1.67, "bond_order": 0.72, "charge": -0.91, "hydrogen_bonds_accepted": 0, "angle_from_the_leaving_atom": 116}, {"atoms": "Si6–O8", "group": "OH", "length_ang": 1.691, "bond_order": 0.66, "charge": -0.88, "hydrogen_bonds_accepted": 1, "angle_from_the_leaving_atom": 118}, {"atoms": "Si6–O9", "group": "OH", "length_ang": 1.734, "bond_order": 0.59, "charge": -0.93, "hydrogen_bonds_accepted": 1, "angle_from_the_leaving_atom": 96}, {"atoms": "Si6–O13", "group": "O(P)", "length_ang": 1.863, "bond_order": 0.44, "charge": -0.99, "hydrogen_bonds_accepted": 0, "angle_from_the_leaving_atom": 88}], "other_changing_bonds": [{"atoms": "O5–H32", "length_ang": 1.226, "bond_order": 0.39}, {"atoms": "O17–H32", "length_ang": 1.197, "bond_order": 0.43}]}, {"point": "intermediate 2", "what": "an adduct", "molecules": "AlSiH₉PO₁₁⁻ + 3 H₂O", "free_energy_at_25_C_kJ_per_mol": {"ωB97M-V": 41.6, "PBE0-D3(BJ)": 35.8, "r²SCAN-D4": 30.4, "LC-ωPBE-D3(BJ)": 38.9, "ωB97M-V in C-PCM": 35.5}, "energy_without_thermal_terms_by_ωB97M-V_kJ_per_mol": -45.2, "centre": "Si6", "centre's_charge": 1.88, "centre's_neighbours": [{"atoms": "Si6–O5", "group": "OH(Al), which leaves", "length_ang": 2.006, "bond_order": 0.35, "charge": -0.89, "hydrogen_bonds_accepted": 0}, {"atoms": "Si6–O7", "group": "OH", "length_ang": 1.665, "bond_order": 0.72, "charge": -0.92, "hydrogen_bonds_accepted": 0, "angle_from_the_leaving_atom": 86}, {"atoms": "Si6–O8", "group": "OH", "length_ang": 1.726, "bond_order": 0.59, "charge": -0.9, "hydrogen_bonds_accepted": 1, "angle_from_the_leaving_atom": 176}, {"atoms": "Si6–O9", "group": "OH", "length_ang": 1.65, "bond_order": 0.75, "charge": -0.93, "hydrogen_bonds_accepted": 0, "angle_from_the_leaving_atom": 89}, {"atoms": "Si6–O13", "group": "O(P)", "length_ang": 1.681, "bond_order": 0.61, "charge": -0.99, "hydrogen_bonds_accepted": 0, "angle_from_the_leaving_atom": 86}]}, {"point": "saddle 3", "what": "Between the two ends of its descents, Si6–O5 breaks.", "unstable_mode_per_cm": "81i", "that_mode_mostly_changes": ["O5–Si6"], "free_energy_at_25_C_kJ_per_mol": {"ωB97M-V": 53.3, "PBE0-D3(BJ)": 50.9, "r²SCAN-D4": 46.0, "LC-ωPBE-D3(BJ)": 55.8, "ωB97M-V in C-PCM": 49.0}, "energy_without_thermal_terms_by_ωB97M-V_kJ_per_mol": -38.1, "centre": "Si6", "centre's_charge": 1.89, "centre's_neighbours": [{"atoms": "Si6–O5", "group": "OH(Al), which leaves", "length_ang": 2.145, "bond_order": 0.28, "charge": -0.91, "hydrogen_bonds_accepted": 0}, {"atoms": "Si6–O7", "group": "OH", "length_ang": 1.644, "bond_order": 0.76, "charge": -0.93, "hydrogen_bonds_accepted": 0, "angle_from_the_leaving_atom": 86}, {"atoms": "Si6–O8", "group": "OH", "length_ang": 1.661, "bond_order": 0.72, "charge": -0.92, "hydrogen_bonds_accepted": 0, "angle_from_the_leaving_atom": 83}, {"atoms": "Si6–O9", "group": "OH", "length_ang": 1.696, "bond_order": 0.65, "charge": -0.95, "hydrogen_bonds_accepted": 0, "angle_from_the_leaving_atom": 176}, {"atoms": "Si6–O12", "group": "O(P)", "length_ang": 1.676, "bond_order": 0.62, "charge": -0.98, "hydrogen_bonds_accepted": 0, "angle_from_the_leaving_atom": 84}]}, {"point": "the products' complex", "molecules": "SiH₄PO₇⁻ + AlH₅O₄ + 3 H₂O", "free_energy_at_25_C_kJ_per_mol": {"ωB97M-V": -5.0, "PBE0-D3(BJ)": -15.5, "r²SCAN-D4": -18.5, "LC-ωPBE-D3(BJ)": -6.0, "ωB97M-V in C-PCM": -10.1}, "energy_without_thermal_terms_by_ωB97M-V_kJ_per_mol": -85.8, "centre": "Si6", "centre's_charge": 1.93, "centre's_neighbours": [{"atoms": "Si6–O5", "group": "OH₂(Al), which leaves", "length_ang": 4.015, "bond_order": 0, "charge": -0.76, "hydrogen_bonds_accepted": 0}, {"atoms": "Si6–O7", "group": "OH", "length_ang": 1.627, "bond_order": 0.77, "charge": -0.92, "hydrogen_bonds_accepted": 1}, {"atoms": "Si6–O8", "group": "OH", "length_ang": 1.63, "bond_order": 0.77, "charge": -0.94, "hydrogen_bonds_accepted": 0}, {"atoms": "Si6–O9", "group": "OH", "length_ang": 1.627, "bond_order": 0.78, "charge": -0.94, "hydrogen_bonds_accepted": 0}, {"atoms": "Si6–O12", "group": "O(P)", "length_ang": 1.652, "bond_order": 0.66, "charge": -0.99, "hydrogen_bonds_accepted": 0}]}], "barrier": {"at_25_C_kJ_per_mol": {"ωB97M-V": 71.6, "PBE0-D3(BJ)": 80.1, "r²SCAN-D4": 78.6, "LC-ωPBE-D3(BJ)": 74.3, "ωB97M-V in C-PCM": 77.8}, "range_over_the_methods_kJ_per_mol": 8.5, "that_range_as_percent_of_ωB97M-V's_barrier": 12, "by_ωB97M-V_it_runs": "from the reactants' complex to saddle 3", "its_parts_by_ωB97M-V_kJ_per_mol": {"energy_in_a_vacuum": 92.9, "the_continuum": -24.5, "zero_point_energy": 0.8, "thermal_enthalpy": -1.2, "minus_T_times_entropy": 3.6}, "the_same_rise_by_the_structures'_B3LYP-D4_kJ_per_mol": 86.6, "the_same_rise_in_repeats_kJ_per_mol": {"ωB97M-V/def2-QZVPPD": 72.1, "ωB97M-V by Psi4": 71.0}}, "rates": [{"celsius": 25, "barrier_by_ωB97M-V_kJ_per_mol": 71.6, "log10_of_the_rate_per_second_with_1_mol_per_L_of_etchant": {"ωB97M-V": 0.2, "PBE0-D3(BJ)": -1.2, "r²SCAN-D4": -1.0, "LC-ωPBE-D3(BJ)": -0.2, "ωB97M-V in C-PCM": -0.8}}, {"celsius": 80, "barrier_by_ωB97M-V_kJ_per_mol": 72.0, "log10_of_the_rate_per_second_with_1_mol_per_L_of_etchant": {"ωB97M-V": 2.2, "PBE0-D3(BJ)": 1.0, "r²SCAN-D4": 1.2, "LC-ωPBE-D3(BJ)": 1.8, "ωB97M-V in C-PCM": 1.3}}, {"celsius": 160, "barrier_by_ωB97M-V_kJ_per_mol": 87.3, "log10_of_the_rate_per_second_with_1_mol_per_L_of_etchant": {"ωB97M-V": 2.4, "PBE0-D3(BJ)": 2.7, "r²SCAN-D4": 3.3, "LC-ωPBE-D3(BJ)": 2.1, "ωB97M-V in C-PCM": 2.9}}], "another_path": {"mechanism": "associative: the centre takes a new group, and the bond breaks afterwards", "points": ["the reactants' complex", {"point": "saddle 4", "what": "Between the two ends of its descents, Si6–O13 forms and H32 moves from O17 to O5.", "unstable_mode_per_cm": "613i", "that_mode_mostly_changes": ["O17–H32", "O5–H32"], "free_energy_at_25_C_kJ_per_mol": {"ωB97M-V": 55.6, "PBE0-D3(BJ)": 46.4, "r²SCAN-D4": 39.9, "LC-ωPBE-D3(BJ)": 50.5, "ωB97M-V in C-PCM": 51.4}, "energy_without_thermal_terms_by_ωB97M-V_kJ_per_mol": -24.1, "centre": "Si6", "centre's_charge": 1.88, "centre's_neighbours": [{"atoms": "Si6–O5", "group": "OH(Al), which leaves", "length_ang": 1.69, "bond_order": 0.6, "charge": -0.95, "hydrogen_bonds_accepted": 0}, {"atoms": "Si6–O7", "group": "OH", "length_ang": 1.689, "bond_order": 0.66, "charge": -0.87, "hydrogen_bonds_accepted": 1, "angle_from_the_leaving_atom": 116}, {"atoms": "Si6–O8", "group": "OH", "length_ang": 1.724, "bond_order": 0.62, "charge": -0.96, "hydrogen_bonds_accepted": 0, "angle_from_the_leaving_atom": 95}, {"atoms": "Si6–O9", "group": "OH", "length_ang": 1.668, "bond_order": 0.72, "charge": -0.91, "hydrogen_bonds_accepted": 0, "angle_from_the_leaving_atom": 117}, {"atoms": "Si6–O13", "group": "O(P)", "length_ang": 1.895, "bond_order": 0.42, "charge": -0.99, "hydrogen_bonds_accepted": 0, "angle_from_the_leaving_atom": 89}], "other_changing_bonds": [{"atoms": "O5–H32", "length_ang": 1.194, "bond_order": 0.42}, {"atoms": "O17–H32", "length_ang": 1.226, "bond_order": 0.4}]}, "intermediate 2", "saddle 3", "the products' complex"], "barrier_at_25_C_kJ_per_mol": {"ωB97M-V": 73.9, "PBE0-D3(BJ)": 80.1, "r²SCAN-D4": 78.6, "LC-ωPBE-D3(BJ)": 74.3, "ωB97M-V in C-PCM": 80.2}}, "net_reaction": {"about": "That bond's reaction with the neutral reagent, between separate molecules in the continuum with no explicit water, each at 1 mol/L but for water, which is pure. Against eight measured equilibria, ωB97M-V's net reactions are 28 kJ/mol (109%) too favourable for the four in which HF replaces a borate's OH, and 6 (47%) off on average for the rest.", "smiles": "O=P(O)(O)O + [OH][Al-]([OH])([OH])[O][Si](O)(O)O >> O=P(O)(O)O[Si](O)(O)O + [OH][Al-]([OH])([OH])[OH]", "free_energy_at_25_C_kJ_per_mol": {"ωB97M-V": 31.3, "PBE0-D3(BJ)": 32.4, "r²SCAN-D4": 33.8, "LC-ωPBE-D3(BJ)": 30.5, "CCSD(T)": 30.7, "ωB97M-V in C-PCM": 37.2}, "energy_without_thermal_terms_by_ωB97M-V_kJ_per_mol": 35.7}, "other_saddles_or_held_points": {"about": "These are the structures' own B3LYP-D4 energies, with no thermal terms, above the reactants' complex. None is on the paths above.", "list": [{"between": ["the reactants' complex", "an adduct"], "is_a_saddle": true, "energy_kJ_per_mol": 78.6, "changing_bonds_ang": ["O–H 1.50", "Si–O 2.14", "O–H 1.52", "O–H 1.04", "O–H 1.05"]}, {"between": ["intermediate 2", "an adduct"], "is_a_saddle": true, "energy_kJ_per_mol": 86.1, "changing_bonds_ang": ["O–H 1.38", "O–H 1.40", "O–H 1.08", "O–H 1.09"]}, {"between": ["an adduct", "an adduct"], "is_a_saddle": true, "energy_kJ_per_mol": 95.9, "changing_bonds_ang": ["O–H 1.20", "O–H 1.23"]}]}, "starts_in_the_search": 9014, "series": ["Si(OH)₃ bound to a metal through O, in which what changes is the group that leaves", "Si(OH)₃–OAl(OH)₃⁻ with each etchant"], "structures_ang": {"the separate cluster": ["O 1.105 -1.327 -2.375", "Al 0.993 -0.065 -1.155", "O 2.656 0.481 -0.985", "O -0.158 1.234 -1.548", "O 0.311 -0.672 0.365", "Si -0.845 -0.169 1.360", "O -0.302 0.356 2.824", "O -1.900 -1.383 1.733", "O -1.627 1.117 0.699", "H 0.286 -1.773 -2.626", "H 2.823 1.187 -0.347", "H 0.060 1.892 -2.220", "H 0.039 -0.305 3.444", "H -2.213 -1.940 1.004", "H -1.228 1.368 -0.175"], "the reactants' complex": ["O -0.331 -1.737 -1.023", "Al -1.645 -0.784 -0.150", "O -2.988 -0.658 -1.263", "O -1.793 -1.599 1.399", "O -1.075 0.816 0.194", "Si -0.086 2.005 -0.251", "O 1.376 1.366 -0.699", "O 0.103 3.123 0.928", "O -0.669 2.832 -1.540", "O 0.496 -1.371 2.666", "P 1.797 -1.441 1.754", "O 1.562 -2.373 0.592", "O 2.895 -2.051 2.754", "O 2.297 -0.059 1.420", "O 0.676 -0.258 -2.938", "O -1.846 0.945 -3.183", "O 1.586 2.066 2.941", "H 0.077 -1.269 -1.822", "H -3.390 -1.467 -1.608", "H -2.113 -2.511 1.422", "H 1.783 0.784 -0.005", "H -0.389 -1.490 2.184", "H -1.140 2.275 -2.204", "H 1.084 0.360 -2.292", "H 0.442 -2.031 -0.422", "H 2.706 -2.960 3.043", "H -0.159 0.185 -3.210", "H 0.615 2.818 1.722", "H -2.382 0.359 -2.587", "H -2.397 1.130 -3.957", "H 1.874 1.245 2.463", "H 1.033 1.749 3.670"], "saddle 1": ["O -3.064 -1.489 0.760", "Al -1.578 -0.742 0.187", "O -1.195 -0.596 -1.633", "O -2.635 0.932 -0.015", "O -0.332 0.091 1.123", "Si 0.504 1.472 0.942", "O 1.268 2.101 2.268", "O 1.056 1.897 -0.578", "O -0.837 2.542 0.929", "O 2.355 0.252 0.849", "P 2.473 -1.227 1.256", "O 1.922 -2.148 0.143", "O 1.458 -1.412 2.520", "O 3.839 -1.628 1.741", "O -0.831 1.846 -2.570", "O 1.210 -1.374 -2.280", "O -0.597 -2.403 0.265", "H -3.008 -2.421 1.007", "H -0.285 -0.953 -1.912", "H -2.100 1.711 0.330", "H 2.118 1.660 2.420", "H 1.852 1.392 -0.810", "H 1.594 -1.611 -1.387", "H -0.673 3.450 0.638", "H -3.479 0.924 0.462", "H 0.604 -0.986 2.266", "H -0.128 1.992 -1.891", "H -1.518 2.500 -2.369", "H 1.697 -0.589 -2.572", "H -0.897 -3.156 -0.266", "H 0.433 -2.352 0.206", "H -1.228 0.326 -2.029"], "intermediate 1": ["O 3.511 1.799 0.169", "Al 1.861 1.228 0.238", "O 1.827 -0.424 1.047", "O 0.842 2.180 1.334", "O 1.311 1.086 -1.396", "Si -0.035 0.547 -2.149", "O -1.400 1.528 -2.376", "O 0.494 0.890 -3.776", "O -0.168 -1.125 -2.403", "O -2.937 1.450 -0.312", "P -1.991 0.423 0.453", "O -0.800 0.146 -0.456", "O -2.770 -0.773 0.898", "O -1.450 1.180 1.736", "O 0.215 -0.823 3.073", "O -1.074 -2.773 1.577", "O 0.968 -2.473 -0.295", "H 3.970 1.955 1.005", "H 1.262 -0.522 1.883", "H -0.550 1.669 1.577", "H -1.407 1.995 -3.224", "H 1.455 0.842 -3.874", "H 0.147 -1.376 -3.284", "H -2.510 1.662 -1.198", "H 0.879 3.144 1.263", "H 0.536 -2.064 -1.085", "H -0.436 -0.114 2.906", "H -0.220 -1.624 2.698", "H 1.560 -1.225 0.474", "H -1.786 -2.128 1.321", "H 0.224 -2.701 0.309", "H -1.526 -3.579 1.866"], "saddle 2": ["O 0.395 3.206 -0.733", "Al 1.309 1.742 -0.392", "O 2.890 2.056 0.288", "O 1.312 0.766 -1.871", "O 0.437 0.646 0.740", "Si 1.082 -0.720 1.503", "O 0.314 -1.204 2.905", "O 2.264 -1.598 0.673", "O 2.321 0.133 2.366", "O 1.084 -3.055 -1.173", "P -0.284 -2.296 -0.864", "O -0.394 -1.112 -1.894", "O -0.154 -1.756 0.570", "O -1.459 -3.194 -1.054", "O -3.416 -1.422 -0.134", "O -2.141 2.627 -1.339", "O -1.970 0.757 0.512", "H 0.460 3.939 -0.106", "H 3.029 1.503 1.080", "H 1.504 1.166 -2.729", "H -0.469 -1.751 2.750", "H 3.175 -1.354 0.894", "H 1.986 0.715 3.062", "H 1.787 -2.663 -0.583", "H 0.325 -0.370 -1.895", "H -3.842 -1.774 0.661", "H -2.835 -2.151 -0.459", "H -2.133 1.420 -0.226", "H -2.158 2.276 -2.243", "H -1.195 2.911 -1.184", "H -2.443 -0.088 0.268", "H -0.781 0.645 0.607"], "intermediate 2": ["O -1.780 2.792 -1.952", "Al -1.297 1.149 -1.687", "O 0.438 0.943 -2.241", "O -2.289 -0.062 -2.452", "O -1.335 0.630 0.021", "Si -1.244 -1.156 0.929", "O -2.378 -0.555 1.989", "O -1.060 -2.653 1.769", "O -1.691 -1.856 -0.496", "O 2.229 0.861 0.809", "P 1.727 -0.535 0.528", "O 1.583 -0.902 -0.934", "O 0.352 -0.753 1.272", "O 2.704 -1.557 1.255", "O 0.058 2.358 1.583", "O 1.374 -3.788 1.688", "O 2.198 2.618 -1.266", "H -1.208 3.503 -1.634", "H 1.057 1.705 -2.002", "H -2.159 -0.288 -3.382", "H -2.741 0.306 1.734", "H -1.825 -3.242 1.719", "H -1.963 -1.290 -1.258", "H -0.914 1.304 0.618", "H 0.900 0.134 -1.786", "H 2.278 2.026 -0.472", "H 0.910 1.906 1.364", "H 2.272 -2.459 1.403", "H 0.443 -3.429 1.702", "H 1.402 -4.395 0.932", "H 0.127 3.236 1.177", "H 1.835 3.450 -0.927"], "saddle 3": ["O 1.921 2.105 1.612", "Al 1.756 0.703 0.585", "O 3.137 -0.330 0.431", "O 1.306 1.305 -1.103", "O 0.303 -0.064 1.248", "Si -1.535 0.698 2.047", "O -0.740 2.129 2.205", "O -1.315 -0.519 3.156", "O -3.043 1.213 2.626", "O -3.487 0.674 -1.508", "P -1.981 0.489 -0.977", "O -2.171 0.237 0.568", "O -1.476 -0.760 -1.646", "O -1.201 1.760 -1.206", "O -0.210 -2.492 0.091", "O 0.961 -0.701 -2.790", "O 2.281 -2.506 -1.216", "H 2.337 2.911 1.278", "H 0.143 -0.979 0.908", "H 0.321 1.595 -1.150", "H 0.231 2.187 2.035", "H -0.450 -0.949 3.100", "H -3.027 1.546 3.533", "H -3.933 1.466 -1.164", "H 1.362 0.607 -1.820", "H 1.901 -1.950 -1.937", "H 0.658 -2.655 -0.337", "H -0.721 -1.984 -0.582", "H 3.006 -1.137 -0.105", "H 0.016 -0.754 -2.480", "H 2.715 -3.254 -1.652", "H 0.933 -0.591 -3.752"], "the products' complex": ["O 1.939 1.844 1.751", "Al 2.604 0.982 0.367", "O 1.912 1.494 -1.166", "O 4.342 0.996 0.458", "O 1.969 -0.735 0.532", "Si -1.484 0.253 -1.263", "O -0.150 0.306 -2.194", "O -2.597 1.334 -1.766", "O -2.157 -1.228 -1.287", "O -0.214 -1.056 1.891", "P -1.107 0.168 1.782", "O -1.025 0.673 0.267", "O -2.539 0.016 2.192", "O -0.462 1.376 2.576", "O -4.265 1.272 0.426", "O 1.369 -2.005 -1.702", "O -0.651 -3.047 0.010", "H 2.536 2.056 2.482", "H 2.165 2.351 -1.535", "H 0.499 1.576 2.290", "H 1.829 -1.258 -0.313", "H -3.325 1.428 -1.102", "H -1.660 -1.970 -0.845", "H 1.140 -0.882 1.109", "H 4.850 0.643 -0.284", "H 0.136 -2.933 -0.557", "H -3.698 0.816 1.098", "H -5.026 0.685 0.303", "H 0.640 0.832 -1.834", "H 2.060 -2.264 -2.330", "H -0.489 -2.442 0.773", "H 0.858 -1.282 -2.129"], "saddle 4": ["O 0.978 1.940 -0.002", "Al 0.840 0.773 -1.343", "O 2.351 0.106 -1.905", "O 0.021 1.600 -2.663", "O -0.236 -0.505 -0.678", "Si 0.068 -2.026 -0.006", "O -0.571 -2.308 1.533", "O -1.299 -2.792 -0.724", "O 1.164 -3.003 -0.797", "O 0.458 -0.431 2.986", "P 1.868 -0.587 2.234", "O 2.326 0.894 1.945", "O 1.557 -1.281 0.897", "O 2.886 -1.258 3.084", "O -1.083 1.769 1.810", "O -2.528 2.196 -2.080", "O -2.384 0.440 -0.104", "H 1.299 2.828 -0.215", "H 2.869 -0.407 -1.271", "H 0.103 1.222 -3.549", "H -1.453 -2.707 1.518", "H -1.280 -2.810 -1.690", "H 2.085 -2.813 -0.568", "H -0.148 -1.152 2.650", "H 1.811 1.357 1.197", "H -0.688 1.075 2.372", "H -0.363 1.953 1.158", "H -2.068 0.971 0.685", "H -1.594 2.005 -2.383", "H -3.098 1.933 -2.819", "H -2.562 1.111 -0.830", "H -1.331 -0.092 -0.440"]}, "run_times": ["search by a learned potential (OrbMol-v2) plus a model of solvation (32 atoms): 936 s on 32 vCPUs (AMD EPYC).", "convergence of saddles, with the descents to their ends, by B3LYP-D4 in C-PCM water, in PySCF, 13 runs (32 atoms): 695 to 2,460 s each on 16 vCPUs (AMD EPYC, Intel Xeon).", "relaxation of the lowest candidates by B3LYP-D4 in C-PCM water, in PySCF, 7 runs (32 atoms): 114 to 880 s each on 16 vCPUs (AMD EPYC, Intel Xeon).", "search by a learned potential (OrbMol-v2) plus a model of solvation, 6 runs (14 to 32 atoms): 184 to 2,251 s each on 16 vCPUs (AMD EPYC, Intel Xeon).", "vibrations by B3LYP-D4 in C-PCM water, in PySCF, 11 runs (32 atoms): 925 to 1,971 s each on 32 vCPUs (AMD EPYC, Intel Xeon).", "def2-TZVPD single points in PySCF, in four functionals in SMD water, and in ωB97M-V also in C-PCM and a vacuum, 16 runs (32 atoms): 1,015 to 1,706 s each on 8 vCPUs (AMD EPYC, Intel Xeon).", "relaxation of the lowest candidates by B3LYP-D4 in C-PCM water, in PySCF, 2 runs (14 to 15 atoms): 170 to 173 s each on 8 vCPUs (AMD EPYC, Intel Xeon).", "vibrations by B3LYP-D4 in C-PCM water, in PySCF, 4 runs (14 to 17 atoms): 196 to 213 s each on 16 vCPUs (AMD EPYC).", "relaxation of the lowest candidates by B3LYP-D4 in C-PCM water, in PySCF, 4 runs (8 to 17 atoms): 66 to 276 s each on 4 vCPUs (AMD EPYC, Intel Xeon).", "def2-TZVPD single points in PySCF, in four functionals in SMD water, and in ωB97M-V also in C-PCM and a vacuum, 6 runs (8 to 17 atoms): 91 to 293 s each on 4 vCPUs (AMD EPYC, Intel Xeon).", "search by a learned potential (OrbMol-v2) plus a model of solvation, 2 runs (8 to 9 atoms): 161 to 176 s each on 4 vCPUs (AMD EPYC).", "vibrations by B3LYP-D4 in C-PCM water, in PySCF, 2 runs (8 to 9 atoms): 79 to 126 s each on 4 vCPUs (AMD EPYC, Intel Xeon).", "ωB97M-V/def2-QZVPPD single point in SMD water, in PySCF, 8 runs (32 atoms): 344 to 666 s each on 32 vCPUs (AMD EPYC, Intel Xeon).", "ωB97M-V/def2-QZVPPD single point in SMD water, in PySCF, 2 runs (15 to 17 atoms): 112 to 145 s each on 8 vCPUs (AMD EPYC, Intel Xeon)."]}